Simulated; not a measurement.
{"formula": "Nb2PdSe2S4", "space_group": "C2/m", "property": "Seebeck coefficient against doping and temperature", "of": {"carriers": "electrons"}, "method": {"name": "Boltzmann equation at a constant relaxation time, on HSE06's bands with spin–orbit coupling, as our own script fitted them to its levels and r²SCAN's", "program": "The DFT code and BoltzTraP2 26.3.1", "known_error": "In our tests on five undoped semimetals at 300 K, it had the wrong sign in two, and missed the measured coefficients by 8 to 79 μV/K, while it gave another, Fe₂VAl, a false gap of about 1 eV. In later tests with the DFT code on ScAs and WSi₂, whose bands overlap by over 1 eV, it had the right signs, and missed their small coefficients by up to 7 μV/K. Our only test on a doped crystal whose bands overlap by over 0.1 eV in r²SCAN was Cu₃SbSe₄, which is really a semiconductor, and there it missed measured coefficients by up to 370 μV/K."}, "notes": ["BoltzTraP2 interpolated the bands from 561 k-points that symmetry leaves distinct, and misses further points near the edges by about 6 meV.", "Each mass is that of one parabolic band with as many electrons and the same conductivity or Seebeck coefficient. Those are of the electrons alone, and count the undoped crystal's own among them.", "While one sign of carrier conducts, the coefficient depends on how the relaxation time changes with energy, and not on its length. The second set of values has scattering in proportion to the density of states, which in doped crystals missed measurements by more, nearly always falling short, and sometimes had the wrong sign. Among undoped semimetals it had the measured sign in CoSi, NbP, NbAs, TaAs and ScAs, but on r²SCAN's bands not in Fe₂VAl.", "Doping only moves the Fermi level in the static crystal's bands, which is crude at 10²¹ per cm³. Phonon drag and polarons are left out, and whether the crystal can be so doped or so heated isn't calculated."], "caution": "Some of these results are doubtful; see the notes after them.", "values": {"seebeck_coefficient_microvolt_per_K": null}, "structure": {"cell": {"a": 12.221, "b": 3.307, "c": 9.982, "beta": 115}, "sites": [["Pd", "2a", 0, 0, 0], ["Nb", "4i", 0.3183, 0, 0.707], ["Se", "4i", 0.0026, 0, 0.2473], ["S", "4i", 0.2097, 0, 0.1251], ["S", "4i", 0.3334, 0, 0.4544]], "relaxed_in": "r²SCAN+rVV10", "starting_structure": "a calculated one from the Open Quantum Materials Database"}, "ground_state": {"method": "r²SCAN+rVV10", "program": "dft", "energy_above_hull_meV_per_atom": 0, "magnetic_order": "none"}, "notes_on_the_results": {"notes": ["The fit to HSE06's levels misses by more than our check allows. So the figures are only a guide, and aren't counted as this crystal's values.", "The bands are r²SCAN's, corrected by a fit to HSE06's own levels at 66 k-points. Near the edges the fit misses a point that is left out of it by about 33 meV, on average.", "The bands have an overlap of 0.53 eV, against an overlap of 0.52 eV in r²SCAN with spin–orbit coupling. A narrow gap or an overlap can change much with the method, and these results with it. HSE06 was made self-consistent on a thin k-mesh, which can widen a narrow gap by about 0.05 eV.", "Within 0.3 eV of their bottom, the conduction bands have minima at a point near k = (0.01, 0.47, 0.49) (2 valleys) and at a point near k = (0.5, 0, −0.24) (2 valleys, 0.07 eV higher). Here k is in the reciprocal axes of the conventional cell. Valleys with a barrier of under 15 meV between them count as one.", "If the real crystal has a gap, even HSE06 may leave it too narrow or closed, since the structure was relaxed without one, which can move the bonds that set it.", "The undoped crystal's own electrons and holes change the coefficient by 10 μV/K or more up to 10²¹ per cm³ at 300 K, up to 10²¹ at 600 K and up to 10²¹ at 900 K, and the second set's often at heavier doping and lower temperature too. Those values hang on the overlap, and on giving electrons and holes the same relaxation time.", "The undoped values hang on the overlap, and the coefficient above all on the assumption that electrons and holes have the same relaxation time. At 600 and 900 K the two sets disagree even in its sign, so the bands alone don't settle it.", "The values without an axis are for grains of all orientations side by side. In so low a symmetry the axes are the conductivity's principal ones, which are found anew at each doping and temperature. It can conduct under 5% as well along the third as it does at best, so the coefficient there is of little use, and a few carriers of the other sign can set it.", "The highest power factor is sought among the dopings of 10¹⁷ to 10²¹ per cm³ that give the coefficient the carriers' own sign, and leave the Fermi level within 0.5 eV of the overlap. At 300 and 600 K it is still rising at one of those limits. At 300, 600 and 900 K its coefficient is under 100 μV/K in size, so the carriers' own conduction of heat would leave a poor thermoelectric."]}, "run_times": {"this_property": ["r²SCAN single point (9 atoms, 54 k-points): 27 s on 4 vCPUs (Intel Xeon).", "r²SCAN single point (9 atoms, 480 k-points): 18 s on 16 vCPUs (Intel Xeon).", "r²SCAN single point with band energies, 3 runs (9 atoms, 288 k-points): from 7 s (bands at 73 k-points) to 22 s (bands at 1,216 k-points) on 16 vCPUs, summing to 39 s.", "r²SCAN single point with band energies (9 atoms, 288 k-points, bands at 25 k-points): 29 s on 4 vCPUs (Intel Xeon).", "r²SCAN+SOC single point with band energies, 10 runs (9 atoms, 400 k-points): from 20 s (bands at 4 k-points) to 63 s (bands at 96 k-points) on 16 vCPUs, summing to 6.2 min.", "Gaussian-process model of a hybrid's correction to the bands, 5 runs: 1 to 2 s each on 4 vCPUs (AMD EPYC), summing to 7 s.", "HSE06+SOC single point with band energies, 4 runs (9 atoms, 30 k-points, light settings): from 73 s (bands at 12 k-points) to 2.9 min (bands at 18 k-points) on 16 vCPUs, summing to 6.7 min.", "BoltzTraP2, band interpolation and Boltzmann transport (9 atoms, 7 bands, 561 irreducible k-points): 33 s on 4 vCPUs (AMD EPYC).", "BoltzTraP2, band interpolation and search for valleys (9 atoms, 7 bands, 561 irreducible k-points): 26 s on 4 vCPUs (AMD EPYC).", "Together these used 3.8 vCPU-hours."]}}